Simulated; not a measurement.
{"property": "core-level binding energies and their shifts (XPS)", "surface": "hydroxylated wurtzite ZnO(0001), with 5.6 bridging OH per nm²", "species": "What this step leaves on the surface.", "step": "First ligand exchange, on hydroxylated wurtzite ZnO(0001), with 5.6 bridging OH per nm²: Sn(iPr)(NMe₂)₃ binds at O–H and loses NMe₂ as HNMe₂", "equation": "O–H* + Sn(iPr)(NMe₂)₃ → O–Sn(iPr)(NMe₂)₂* + HNMe₂", "notation": "A star marks what is bound to the surface. iPr is isopropyl and NMe₂ is dimethylamido.", "molecules": ["Sn(iPr)(NMe₂)₃, tris(dimethylamido)(isopropyl)tin", "HNMe₂, dimethylamine"], "structure_from": "r²SCAN+rVV10 in our DFT code relaxed it, after a search with a learned potential. In that functional the step's energy is -2.22 eV, where a negative one is downhill. That doesn't show that the step occurs, and the product may have lower forms.", "series": ["Core levels after a step on several surfaces: Sn(iPr)(NMe₂)₃ binds at X–H and loses NMe₂ as HNMe₂, changing the surface", "Core levels after a step on hydroxylated wurtzite ZnO(0001), with 5.6 bridging OH per nm²: a precursor of Sn binds at O–H and loses NMe₂ as HNMe₂, changing the rest of the precursor"], "slab": "The slab was cut from the bulk crystal, with 4 bilayers, of which the lowest 2 are held. It has one OH for every two top Zn, at places that were sought with the learned potential PET-MAD and ranked in r²SCAN+rVV10. Its back has H on half of the O, which fills its bands. Here its cell has 54 O, 48 Zn, 30 H, Sn, 7 C and 2 N in all, on 1.08 nm², which makes 0.92 of the added species per nm². The slab is undoped, so the field of the crystal's spontaneous polarisation isn't screened by carriers.", "definition": "A binding energy is the energy that takes one electron out of that atom's core shell, with the other electrons relaxed and the nuclei held, as in the main line of an X-ray photoelectron spectrum (XPS). It counts from the clean face's vacuum level, with the substrate's own lines held where they are on the clean face, as spectra are aligned in practice. A measured spectrum counts from the sample's Fermi level, and so lies several eV lower, so it's the distances between the lines here, the substrate's included, that compare with one. A shift is this line less the other, so that a positive one is a higher binding energy. Its initial-state part is the change in the depth of the shell's Kohn–Sham level without a hole, and its final-state part is the rest, which is negative where the hole is better screened. Satellites, multiplets and vibrations are left out.", "method": "Plane-wave PAW DFT in VASP 6.6.1, in r²SCAN, HSE06 and PBEsol, all on that one structure, with a cutoff of 450 eV, real-space projectors, Gaussian smearing of 0.05 eV, the Γ point, and the Coulomb kernel cut off across the vacuum. The PAW files are O, Zn, H, Sn_d, C and N_GW. Each energy is the difference of two self-consistent total energies, with and without the hole (ΔSCF). The hole is spherical and has no spin, and the rest of the core is frozen. The runs have no spin. The electron leaves the slab. Our own classical correction turns the thin slab, with a hole in every cell, into a thick solid with one hole. It treats the hole as a charge in a layered dielectric (after Komsa and Pasquarello, Phys. Rev. Lett. 110, 095505, 2013), whose permittivity is the slab's own answer to a field in r²SCAN. With a hole the bands' fillings are held, with few or no empty bands, so VASP's warnings of too few bands and of their order are expected. The energy is minimised until a step gains under 3 meV, or for at most 16 steps (twice, if those still gain over 30), in PBEsol from the ground state's orbitals, and then in each other functional from the last one's. That aims at the state which grows out of the ground state, though where the hole pulls an empty level down, electrons can drift into it. Charges are Bader's, from critic2, and count the hole's own. They're only a rough guide to a shift, since a hole makes its atom's basin swell, and the border between two atoms of one element moves easily. So a species' gain of Bader electrons overstates what the hole draws from the slab, most of all where its atom is bonded to the surface. A bond here is a distance within about 0.4 Å of the sum of two covalent radii.", "scale": "The calculation gives only differences, so each functional is made to match one measured line of each element, which no shift depends on: Sn 3d5/2 at 484.9 eV from the Fermi level in white tin (as given by the X-Ray Data Booklet), with HSE06 made to match r²SCAN on SnMe4 gas instead; N 1s at 405.52 eV in NH3 gas (as given by Jana and Herbert, 2023); C 1s at 290.84 eV in CH4 gas (as given by Wang and Chong, 2025); O 1s at 539.9 eV in H2O gas (as given by Ozaki et al., 2016); Zn 2p3/2 at 1021.8 eV from the Fermi level in zinc (as given by the X-Ray Data Booklet), with HSE06 made to match r²SCAN on ZnMe2 gas instead. ", "known_errors": "Our lab check was on OH, water and small molecules on oxides, half of them on TiO₂. r²SCAN missed 14 measured shifts between two lines of one element in one sample by 0.30 eV on average, or 11% of their mean size (HSE06 by 0.31 eV and PBEsol by 0.29 eV), and by 1.1 at most, and had the right sign in 14 of the 14 of 0.2 eV or more. It missed 4 distances between lines of unlike elements by 0.34 eV on average, or 0.16% (HSE06 by 0.26 eV and PBEsol by 0.53 eV), and by 0.5 at most. That met our own marks. It had no case like this one, with such a species on this sort of substrate, so these values' errors may be larger. The scale of Sn and Zn is set in a metallic crystal, and carries over to other materials less well. On such scales r²SCAN's binding energies of gases were off from measurements by -0.1 to +0.1 eV for Sn, -1.2 to -0.3 eV for Ti, -1.1 to -0.3 eV for Cr, +0.3 to +0.4 eV for Fe and +0.2 to +0.9 eV for Co (at most 0.3%), and no other element was tested. A distance between such a line and another element's has that error too, and shifts between like compounds should be surer. On the molecules by which we chose the PAW files, r²SCAN's shifts differed on average from those of all-electron PySCF, whose whole core relaxes, by 0.03 eV for Sn (1%; 5 molecules; 0.17 eV in the final-state part alone), 0.04 eV for N (1%; 8 molecules; 0.02 eV in the final-state part alone), 0.05 eV for C (1%; 10 molecules; 0.03 eV in the final-state part alone), 0.03 eV for O (2%; 8 molecules; 0.05 eV in the final-state part alone) and 0.14 eV for Zn (6%; 3 molecules; 0.29 eV in the final-state part alone). In tests on a few insulators and semiconductors, a line moved by 0.03 eV on average and 0.16 at most with the holes twice as far apart, at the same coverage (21 holes, in PBEsol); by 0.03 eV on average and 0.10 at most with a thicker slab (9 holes, in PBEsol); by 0.01 eV on average and 0.08 at most with a finer k-mesh (15 holes, in PBEsol); by 0.03 eV on average and 0.13 at most with a cutoff of 600 eV and exact projectors (9 holes, in r²SCAN). Between our thin slabs of one compound, the distance of the substrate's own lines from each other varies by up to about 0.4 eV (0.7 in SrTiO₃). No shift of a surface species from a free molecule was checked against measurements, and such a one also has the error of the face's vacuum level. The lines are for this coverage, and include the field of the species in the other cells. In three PBEsol tests outside metals, a quarter of the coverage moved a line by 0.14 to 0.37 eV, or 14 to 27% of the species' change to the vacuum level. A line also depends on its structure: bonds 0.02 Å shorter moved one molecule's Hf 4f by 0.22 eV.", "not_calculated": "The lines of 2 further sorts of atom in or beside the species.", "substrate": {"about": "Its own lines are of a hole on one atom near the clean slab's middle, which is only 5 Å under its outermost atoms, moved by their initial-state shifts to the mean of that element's atoms there.", "doubt": "This polar slab has a field of its own, which tilted the inner levels by about 0.14 eV a bilayer in a PBEsol test of one ending. That lowers the top's lines against the substrate's own by roughly 0.2 eV, which isn't taken out, and can be most of a shift.", "binding_energy_eV": {"Zn 2p3/2": {"r²SCAN": 1024.07, "HSE06": 1024.06, "PBEsol": 1024.09}, "O 1s": {"r²SCAN": 533.28, "HSE06": 533.11, "PBEsol": 533.52}}, "standard_deviation_of_those_atoms'_levels_in_r²SCAN_eV": {"Zn": 0.13, "O": 0.07}, "electronic_permittivity_in_the_slab's_middle_in_r²SCAN": 4.5, "change_of_the_vacuum_level_from_the_clean_face's_in_r²SCAN_eV": 0.4}, "lines": [{"line": "Sn 3d5/2", "atom": "Sn1", "which_is": "Sn in C7H19N2Sn, bonded to 2 N and C, and to 2 O of the surface", "atoms_like_it_with_itself": 1, "bond_lengths_ang": {"N": [2.17, 2.2], "C": [2.19], "surface O": [1.98, 2.1]}, "height_over_the_clean_face's_outermost_heavy_atom_ang": 1.4, "binding_energy_eV": {"r²SCAN": 489.46, "HSE06": 489.55, "PBEsol": 489.29}, "shifts": [{"from": "free Sn(iPr)(NMe2)3's Sn bonded to 3 N and C", "eV": {"r²SCAN": -1.79, "HSE06": -1.78, "PBEsol": -1.83}, "initial-state_part_in_r²SCAN_eV": -0.76, "final-state_part_in_r²SCAN_eV": -1.03}], "in_r²SCAN": {"bader_charge_without_and_with_the_hole_e": [2.07, 2.26], "species'_gain_of_bader_electrons_with_the_hole": 0.34, "correction_for_the_hole's_images_already_included_eV": 3.34}}, {"line": "N 1s", "atom": "N2", "which_is": "N in C7H19N2Sn, bonded to 2 C and Sn, and to Zn of the surface", "atoms_like_it_with_itself": 2, "bond_lengths_ang": {"C": [1.46, 1.46], "Sn": [2.17], "surface Zn": [2.19]}, "height_over_the_clean_face's_outermost_heavy_atom_ang": 1.0, "binding_energy_eV": {"r²SCAN": 401.42, "HSE06": 401.45, "PBEsol": 401.59}, "shifts": [{"from": "free Sn(iPr)(NMe2)3's N bonded to 2 C and Sn", "eV": {"r²SCAN": -1.72, "HSE06": -1.74, "PBEsol": -1.71}, "initial-state_part_in_r²SCAN_eV": -0.47, "final-state_part_in_r²SCAN_eV": -1.25}], "in_r²SCAN": {"bader_charge_without_and_with_the_hole_e": [-1.24, -1.19], "species'_gain_of_bader_electrons_with_the_hole": 0.25, "correction_for_the_hole's_images_already_included_eV": 3.3}}, {"line": "C 1s", "atom": "C3", "which_is": "C in C7H19N2Sn, bonded to 3 H and N", "atoms_like_it_with_itself": 4, "bond_lengths_ang": {"H": [1.09, 1.1, 1.1], "N": [1.46]}, "height_over_the_clean_face's_outermost_heavy_atom_ang": 1.4, "binding_energy_eV": {"r²SCAN": 288.91, "HSE06": 288.95, "PBEsol": 288.84}, "shifts": [{"from": "free Sn(iPr)(NMe2)3's C bonded to 3 H and N", "eV": {"r²SCAN": -1.92, "HSE06": -1.9, "PBEsol": -1.97}, "initial-state_part_in_r²SCAN_eV": -0.65, "final-state_part_in_r²SCAN_eV": -1.27}], "in_r²SCAN": {"bader_charge_without_and_with_the_hole_e": [0.31, -0.8], "species'_gain_of_bader_electrons_with_the_hole": 0.16, "range_of_the_like_atoms'_initial-state_shifts_from_this_one_eV": [-0.3, 0.16], "correction_for_the_hole's_images_already_included_eV": 3.31}}, {"line": "C 1s", "atom": "C4", "which_is": "C in C7H19N2Sn, bonded to H, 2 C and Sn", "atoms_like_it_with_itself": 1, "bond_lengths_ang": {"H": [1.1], "C": [1.52, 1.53], "Sn": [2.19]}, "height_over_the_clean_face's_outermost_heavy_atom_ang": 3.6, "binding_energy_eV": {"r²SCAN": 288.14, "HSE06": 288.25, "PBEsol": 288.24}, "shifts": [{"from": "free Sn(iPr)(NMe2)3's C bonded to H, 2 C and Sn", "eV": {"r²SCAN": -1.8, "HSE06": -1.78, "PBEsol": -1.84}, "initial-state_part_in_r²SCAN_eV": -0.77, "final-state_part_in_r²SCAN_eV": -1.03}], "in_r²SCAN": {"bader_charge_without_and_with_the_hole_e": [-0.27, -1.12], "species'_gain_of_bader_electrons_with_the_hole": 0.24, "correction_for_the_hole's_images_already_included_eV": 3.6}}, {"line": "C 1s", "atom": "C5", "which_is": "C in C7H19N2Sn, bonded to 3 H and C", "atoms_like_it_with_itself": 2, "bond_lengths_ang": {"H": [1.09, 1.09, 1.1], "C": [1.53]}, "height_over_the_clean_face's_outermost_heavy_atom_ang": 4.0, "binding_energy_eV": {"r²SCAN": 288.9, "HSE06": 288.94, "PBEsol": 288.87}, "shifts": [{"from": "free Sn(iPr)(NMe2)3's C bonded to 3 H and C", "eV": {"r²SCAN": -1.53, "HSE06": -1.51, "PBEsol": -1.57}, "initial-state_part_in_r²SCAN_eV": -0.65, "final-state_part_in_r²SCAN_eV": -0.88}], "in_r²SCAN": {"bader_charge_without_and_with_the_hole_e": [0.01, -1.11], "species'_gain_of_bader_electrons_with_the_hole": 0.18, "correction_for_the_hole's_images_already_included_eV": 3.73}}, {"line": "O 1s", "atom": "O6", "which_is": "surface O bonded to H and Zn, and to Sn of the species", "atoms_like_it_with_itself": 1, "bond_lengths_ang": {"H": [0.98], "Zn": [2.04], "species Sn": [2.1]}, "hydrogen_bonds": ["donated to O, 1.97 Å from the H"], "height_over_the_clean_face's_outermost_heavy_atom_ang": 0.6, "binding_energy_eV": {"r²SCAN": 534.81, "HSE06": 534.74, "PBEsol": 534.8}, "shifts": [{"from": "the substrate's own line", "eV": {"r²SCAN": 1.53, "HSE06": 1.63, "PBEsol": 1.28}, "initial-state_part_in_r²SCAN_eV": 0.66, "final-state_part_in_r²SCAN_eV": 0.87}], "in_r²SCAN": {"bader_charge_without_and_with_the_hole_e": [-1.32, -0.86], "correction_for_the_hole's_images_already_included_eV": 3.23}}, {"line": "Zn 2p3/2", "atom": "Zn7", "which_is": "surface Zn bonded to 3 O, and to N of the species", "atoms_like_it_with_itself": 1, "bond_lengths_ang": {"O": [1.98, 2.02, 2.07], "species N": [2.13]}, "height_over_the_clean_face's_outermost_heavy_atom_ang": -1.1, "binding_energy_eV": {"r²SCAN": 1024.16, "HSE06": 1024.18, "PBEsol": 1024.09}, "shifts": [{"from": "the substrate's own line", "eV": {"r²SCAN": 0.09, "HSE06": 0.12, "PBEsol": 0.0}, "initial-state_part_in_r²SCAN_eV": 0.03, "final-state_part_in_r²SCAN_eV": 0.06}], "in_r²SCAN": {"bader_charge_without_and_with_the_hole_e": [1.27, 1.84], "correction_for_the_hole's_images_already_included_eV": 3.09}}, {"line": "Zn 2p3/2", "atom": "Zn8", "which_is": "surface Zn bonded to 4 O, and to N of the species", "atoms_like_it_with_itself": 1, "bond_lengths_ang": {"O": [1.99, 2.0, 2.07, 2.26], "species N": [2.19]}, "height_over_the_clean_face's_outermost_heavy_atom_ang": -1.1, "binding_energy_eV": {"r²SCAN": 1023.98, "HSE06": 1024.0, "PBEsol": 1023.92}, "shifts": [{"from": "the substrate's own line", "eV": {"r²SCAN": -0.09, "HSE06": -0.06, "PBEsol": -0.17}, "initial-state_part_in_r²SCAN_eV": -0.17, "final-state_part_in_r²SCAN_eV": 0.08}], "in_r²SCAN": {"bader_charge_without_and_with_the_hole_e": [1.28, 1.84], "correction_for_the_hole's_images_already_included_eV": 3.09}}, {"line": "O 1s", "atom": "O9", "which_is": "surface O bonded to 2 Zn, and to Sn of the species", "atoms_like_it_with_itself": 1, "bond_lengths_ang": {"Zn": [2.0, 2.26], "species Sn": [1.98]}, "height_over_the_clean_face's_outermost_heavy_atom_ang": 0.2, "binding_energy_eV": {"r²SCAN": 532.28, "HSE06": 532.17, "PBEsol": 532.51}, "shifts": [{"from": "the substrate's own line", "eV": {"r²SCAN": -1.0, "HSE06": -0.94, "PBEsol": -1.02}, "initial-state_part_in_r²SCAN_eV": -0.96, "final-state_part_in_r²SCAN_eV": -0.04}], "in_r²SCAN": {"bader_charge_without_and_with_the_hole_e": [-1.28, -0.8], "correction_for_the_hole's_images_already_included_eV": 3.2}}], "agreement_of_the_functionals": {"shifts_whose_sign_they_agree_on": 7, "shifts_whose_sign_they_disagree_on": 0, "other_shifts_within_0.1_eV_of_zero_in_one_or_more": 2, "their_mean_span": "0.10 eV, or 8% of the shifts' mean size"}, "clean_face's_top_atoms'_binding_energies_in_r²SCAN_eV": ["O bonded to H and 3 Zn, 0.0 Å deep: 534.63", "Zn bonded to 5 O, 1.1 Å deep: 1024.53", "Zn bonded to 4 O, 1.4 Å deep: 1024.38", "O bonded to 4 Zn, 1.7 Å deep: 533.29", "O bonded to 4 Zn, 2.1 Å deep: 533.06"], "structure": {"about": "In Å, with z along the outward normal. The atoms with lines are numbered, and the rest of the species and the slab's nearest atoms follow.", "cell_ang": [[11.174, 0.0, 0.0], [-5.587, 9.677, 0.0], [0.0, 0.0, 27.0]], "atoms": ["Sn1 0.00 0.00 0.00", "N2 -1.96 -0.82 -0.45", "C3 3.03 -0.15 -0.05", "C4 0.12 0.26 2.17", "C5 -0.43 1.65 2.52", "O6 -0.80 1.75 -0.84", "Zn7 1.53 0.28 -2.56", "Zn8 -1.32 -1.20 -2.51", "O9 0.53 -1.44 -1.24", "C -0.56 -0.83 2.97", "H -1.49 1.73 2.28", "H -0.32 1.84 3.60", "H 0.09 2.45 1.99", "H 1.20 0.24 2.37", "H -1.64 -0.83 2.80", "H -0.41 -0.68 4.04", "H -0.19 -1.83 2.72", "C 2.34 2.11 -0.10", "N 2.00 0.76 -0.54", "H 3.30 2.44 -0.53", "H 2.45 2.16 1.00", "H 1.58 2.83 -0.39", "H 2.77 -1.17 -0.34", "H 3.14 -0.11 1.04", "H 4.01 0.10 -0.48", "C -2.15 -2.18 0.05", "C -3.09 0.01 -0.04", "H -3.02 -2.65 -0.44", "H -2.35 -2.21 1.13", "H -1.26 -2.78 -0.17", "H -2.96 1.03 -0.39", "H -4.03 -0.41 -0.43", "H -3.20 0.04 1.06", "H -0.44 2.64 -0.63", "O 2.45 -1.33 -3.25", "O -0.55 -2.79 -3.42", "O -0.34 0.32 -3.34", "Zn 1.24 -2.85 -2.49", "Zn -1.35 1.88 -2.80", "O 2.35 2.06 -3.22", "O -3.26 -1.12 -3.23", "O 5.72 -1.72 -1.36", "H 0.16 -4.59 -0.46", "O 0.02 4.45 -1.26", "H 5.44 -2.10 -0.52", "H 5.79 1.82 -0.54", "Zn 6.86 0.49 -2.73", "Zn 1.29 3.68 -2.77", "Zn 4.27 1.95 -2.84", "H 0.36 5.11 -0.64", "Zn -4.27 -2.73 -2.75", "O 0.25 -4.58 -1.41", "O 5.86 1.92 -1.50", "Zn 4.33 -1.43 -2.81", "O -3.23 2.06 -3.26", "Zn -1.29 -4.46 -2.79", "O 5.06 0.27 -3.48"]}, "run_times": ["the ground state of a slab in VASP, in PBEsol and then r²SCAN and then HSE06, with its answer to a field (142 atoms): 3,081 s on 16 vCPUs (AMD EPYC).", "a core hole of a slab in VASP, in PBEsol and then r²SCAN and then HSE06, 9 runs (142 atoms): 1,516 to 2,423 s each on 16 vCPUs (AMD EPYC, Intel Xeon)."]}